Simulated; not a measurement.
{"formula": "TmCd", "space_group": "Pm-3m", "property": "sound speeds, the Debye temperature, and rough estimates of the thermal conductivity", "method": {"name": "Christoffel's equation for sound, starting from the crystal as relaxed in PBE", "program": "dft", "run_in": "PBE", "by_quantity": ["Debye temperature, longitudinal speed of sound, transverse speed of sound: PBE, from the elastic constants"], "in_general": "The elastic constants, from strained cells in the ground state's own method, give the speeds and the Debye temperature. Cahill's model gives the conductivity of a glass, and Slack's formula a rough one for the crystal, with no scattering calculated and the anharmonicity guessed from Poisson's ratio. In our test on 51 measured crystals, with r²SCAN's elastic constants, Slack's was typically off by a factor of 2.6, either way. The ground state's own program gives the stresses. Our own scripts fit the elastic constants to them, and apply the published formulas.", "caveats": ["Our PAW files hold the 4f electrons of Tm in the core, as those of a trivalent ion, so its 4f moments and levels are left out unless a method treats that shell by name."]}, "values": {"longitudinal_sound_speed_of_a_polycrystal_in_km/s": 3.27, "shear_sound_speed_of_a_polycrystal_in_km/s": 1.75, "Debye_mean_of_the_sound_speeds_in_km/s": 1.91, "highest_sound_speed_in_any_direction_in_km/s": 3.62, "lowest_sound_speed_in_any_direction_in_km/s": 1.23, "acoustic_impedance_of_a_polycrystal_in_MRayl": 30.2, "Debye_temperature_from_the_elastic_constants_in_K": 194, "least_lattice_thermal_conductivity_at_300_K_by_Cahill's_model_in_W/(m_K)": 0.42, "lattice_thermal_conductivity_at_300_K_by_Slack's_formula_in_W/(m_K)": null}, "structure": {"cell": {"a": 3.697}, "sites": [["Tm", "1a", 0, 0, 0], ["Cd", "1b", 0.5, 0.5, 0.5]], "relaxed_in": "PBE", "starting_structure": "a measured one from the Crystallography Open Database"}, "notes_on_the_results": {"notes": ["Sound, from the elastic constants by the DFT code's PBE: in a polycrystal 3.27 km/s lengthwise and 1.75 in shear, from a bulk modulus of 60.9 GPa, a shear modulus of 28.3 GPa and a density of 9.25 g/cm³. Its acoustic impedance is 30.2 MRayl.", "The three waves' speeds in km/s are 2.93, 2.21 and 2.21 along a. Over all directions they range from 1.23 to 3.62.", "Debye temperature: 194 K, from a mean speed of 1.91 km/s, which is over the single crystal's directions and weights the slowest waves most.", "Cahill's model gives 0.42 W/(m K) at 300 K for the conductivity that its lattice would have as a glass, which is roughly the least that it could have.", "In PBE it is a metal, whose electrons carry and scatter heat, so Slack's estimate is left out."]}, "run_times": {"this_calculation": ["PBE relaxation in a fixed cell for the elastic constants, 2 runs (2 atoms, 22×22×22 k-mesh, 1 step): 5 to 8 s each on 16 vCPUs (AMD EPYC)."]}}